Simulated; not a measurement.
{"formula": "Ta8VC4S8", "space_group": "R-3m", "property": "electric field gradients and quadrupole couplings", "method": {"name": "r²SCAN", "program": "dft", "known_error": "In our tests on 74 crystals, none a known magnet or with a U, 83 quadrupole couplings lay typically 10% from the measured ones, but small ones can be far off, and in four salts with nearly degenerate d orbitals Fe's Mössbauer splittings were mostly 1.6 to 3 times too large."}, "notes": ["The gradients are for atoms at rest. Vzz is the tensor's principal value of largest size. A coupling is the size of eQVzz/h, for the isotope's tabulated quadrupole moment Q (Stone, IAEA, INDC(NDS)-0833, 2021). A site's number counts its element's sites in the structure's order.", "Spin–orbit coupling is left out, which can move the gradients at and beside Ta. In our tests it moved some heavy elements' by next to nothing, and Bi's in Bi₂Se₃ by over half.", "The gradients are those of the magnetic state, whose order, uneven filling of the orbitals or slight distortion can give a site a gradient or an asymmetry that the structure's symmetry forbids. Where it makes a site's atoms differ, the largest is given. An NQR line leaves out the hyperfine field of that order, which would split it.", "The remaining notes are on the crystal's structure and ground state.", "r²SCAN can give a metal moments that are too large, or that the real one lacks, and can choose the wrong order."], "caution": "Some of these results are doubtful; see the notes after them.", "structure": {"cell": {"a": 6.623, "c": 25.902}, "sites": [["Ta", "6c", 0, 0, 0.1226], ["Ta", "18h", 0.1615, 0.8385, 0.2109], ["V", "3a", 0, 0, 0], ["C", "3b", 0, 0, 0.5], ["C", "9d", 0.5, 0, 0.5], ["S", "6c", 0, 0, 0.2742], ["S", "18h", 0.1658, 0.8342, 0.6069]], "relaxed_in": "r²SCAN", "starting_structure": "a calculated one from the Materials Project"}, "values": {"sites": {"Ta1": {"Vzz_1e21_V_per_m2": -5.62, "asymmetry": 0.01, "isotope": "181Ta", "quadrupole_coupling_size_MHz": 431, "highest_NQR_line_MHz": 92.3}, "Ta2": {"Vzz_1e21_V_per_m2": -5.75, "asymmetry": 0.05, "isotope": "181Ta", "quadrupole_coupling_size_MHz": 440, "highest_NQR_line_MHz": 94.3}, "V": {"Vzz_1e21_V_per_m2": -0.75, "asymmetry": 0.21, "Vzz_axis": "along c", "isotope": "51V", "quadrupole_coupling_size_MHz": 0.937, "highest_NQR_line_MHz": 0.2}, "C1": {"Vzz_1e21_V_per_m2": 0.55, "asymmetry": 0.01}, "C2": {"Vzz_1e21_V_per_m2": -0.16, "asymmetry": 0.91}, "S1": {"Vzz_1e21_V_per_m2": -1.49, "asymmetry": 0.02, "isotope": "33S", "quadrupole_coupling_size_MHz": 2.5, "highest_NQR_line_MHz": 1.25}, "S2": {"Vzz_1e21_V_per_m2": 1.91, "asymmetry": 0.42, "isotope": "33S", "quadrupole_coupling_size_MHz": 3.2, "highest_NQR_line_MHz": 1.65}}}, "ground_state": {"method": "r²SCAN", "program": "dft", "energy_above_hull_meV_per_atom": 9, "magnetic_order": "antiferromagnetic"}, "notes_on_the_results": {"notes": ["By Löwdin's projections, V's d orbitals hold 3.78 electrons, and dxy + dx²−y² − (dxz + dyz)/2 − dz² is +0.01, with z along the axis of Vzz. These counts move charge from anions to cations, so they compare only between sites with like neighbours, and to about 0.03 electron. A positive imbalance makes Vzz more positive, but uneven p orbitals, which aren't counted, often outweigh it.", "At Ta1, Ta2, C1, C2, S1 and S2, a coarser mesh of k-points may change the gradient by up to a quarter, or by 0.04 × 10²¹ V/m² where it is small.", "Where the asymmetry is near 1, Vzz's sign and axis say little."]}, "run_times": {"this_property": ["r²SCAN single point with electric field gradients, 2 runs (42 atoms, spin-polarised): 68 s (100 k-points) and 1.9 min (192 k-points) on 16 vCPUs (AMD EPYC).", "r²SCAN single point (42 atoms, 196 k-points, spin-polarised): 2.4 min on 16 vCPUs (AMD EPYC).", "Together these used 87 vCPU-minutes."]}}